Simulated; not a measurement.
{"formula": "K2Mg3SiP4", "space_group": "C222", "property": "effective masses", "method": {"name": "r²SCAN without spin–orbit coupling or phonons, as the bare bands' conductivity masses, averaged over each edge's carriers at 300 K", "program": "The DFT code and BoltzTraP2 26.3.1", "known_error": "In our tests against HSE06 with spin–orbit coupling, r²SCAN's mean masses were 8% off for the electrons of 12 semiconductors and 13% off for the holes of nine, which were mostly too light."}, "notes": ["A carrier's mass is the harmonic mean over directions.", "The distance to the next band is the least at one k-point, among the states within 0.1 eV of the edge.", "Coordinates of k are in the reciprocal axes of the conventional cell.", "The remaining notes are on the crystal's structure and ground state.", "The gap in r²SCAN is typically 20 to 30% too narrow, by our tests."], "structure": {"cell": {"a": 5.907, "b": 13.879, "c": 5.921}, "sites": [["K", "4k", 0.25, 0.25, 0.2652], ["Mg", "2a", 0, 0, 0], ["Mg", "2b", 0, 0.5, 0], ["Mg", "2c", 0.5, 0, 0.5], ["Si", "2d", 0, 0, 0.5], ["P", "8l", 0.2239, 0.0987, 0.7244]], "relaxed_in": "r²SCAN", "starting_structure": "a calculated one, made by putting other elements into a structure from the Materials Project or the Crystallography Open Database and relaxing it with the learned potential PET-OMat"}, "values": {"electron_mass_mₑ": 0.55, "electron_masses_by_direction_mₑ": {"along a": 0.38, "along c": 0.38, "along b": 6.1}, "electron_density_of_states_mass_mₑ": 1.2, "effective_density_of_conduction_states_at_300_K_per_cm3": 3.2e+19, "conduction_bottom_at": "near k = (0.52, 0, 0.5)", "distance_to_the_next_conduction_band_eV": 1.07, "hole_mass_mₑ": 0.88, "hole_masses_by_direction_mₑ": {"along b": 0.61, "along a": 0.97, "along c": 1.3}, "hole_density_of_states_mass_mₑ": 1.0, "effective_density_of_valence_states_at_300_K_per_cm3": 2.5e+19, "valence_top_at": "zone-boundary point k = (0, 0, 0.5)", "distance_to_the_next_valence_band_eV": 0.21}, "ground_state": {"method": "r²SCAN", "program": "dft", "energy_above_hull_meV_per_atom": 29, "magnetic_order": "none"}, "run_times": {"this_property": ["r²SCAN single point with band energies (10 atoms, 36 k-points, bands at 42 k-points): 26 s on 4 vCPUs (Intel Xeon).", "r²SCAN single point with band energies, 5 runs (10 atoms, 36 k-points): from 9 s (bands at 228 k-points) to 21 s (bands at 320 k-points) on 16 vCPUs (Intel Xeon), summing to 76 s.", "BoltzTraP2, band interpolation and Boltzmann transport (10 atoms, 3 bands, 751 irreducible k-points): 18 s on 4 vCPUs (AMD EPYC).", "Together these used 23 vCPU-minutes."]}}